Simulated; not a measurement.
{"formula": "Cs3Ba(AsO4)2", "space_group": "C2/m", "property": "magnetic ground state among collinear orders", "method": {"name": "r²SCAN", "program": "dft", "known_error": "On insulators without a U in our tests, it told rightly whether a magnet has a net moment or is an antiferromagnet in 124 of 135, missed measured ordered moments by 0.4 μB on average, and gave an order to 9 of 22 that really have none. Its competing phases and elements may have used any of our builds. Put on one zero, their energies agreed within 0.13 meV per atom in nine of ten, but about one magnetic run in fifty ended in another state."}, "notes": ["The moments are spins alone, and a site's is that within a sphere whose radius is about 0.4 of its atom's shortest bond.", "A label such as O2 counts that element's sites, in the structure's order.", "Where the moments lie on non-metals, the gap in r²SCAN can be far narrower than a hybrid functional's."], "caution": "Some of these results are doubtful; see the notes after them.", "values": {"magnetic_order": "ferromagnetic", "kind_of_order_is_decided_in_this_method": false, "net_moment_μB_per_formula_unit": 1.0, "magnetisation_T": 0.04, "site_moments_μB": {"O2": 0.39, "O1": 0.05}, "list_of_orders": [{"order": "spins opposed in all of the O2–O2 pairs at 4.60 Å and all at 8.20 Å", "energy_meV_per_magnetic_atom": -0.4}, {"order": "spins opposed in none of the O2–O2 pairs at 4.60 Å and all at 8.20 Å", "energy_meV_per_magnetic_atom": -0.4}, {"order": "spins opposed in all of the O2–O2 pairs at 4.60 Å and none at 8.20 Å", "energy_meV_per_magnetic_atom": 0.0}, {"order": "spins opposed in half of the O2–O2 pairs at 4.60 Å and all at 8.20 Å", "energy_meV_per_magnetic_atom": 0.0}, {"order": "parallel spins", "energy_meV_per_magnetic_atom": 0}]}, "structure": {"cell": {"a": 11.137, "b": 6.405, "c": 8.202, "beta": 98.84}, "sites": [["Cs", "2a", 0, 0, 0], ["Cs", "4i", 0.3226, 0, 0.3038], ["Ba", "2c", 0, 0, 0.5], ["As", "4i", 0.3569, 0, 0.7611], ["O", "4i", 0.2034, 0, 0.7229], ["O", "4i", 0.394, 0, 0.9731], ["O", "8j", 0.0872, 0.2842, 0.319]], "relaxed_in": "r²SCAN", "starting_structure": "a calculated one from the Alexandria database"}, "ground_state": {"method": "r²SCAN", "program": "dft", "energy_above_hull_meV_per_atom": 61}, "notes_on_the_results": {"notes": ["By their coarse meshes of k-points, the list's energies can be several meV off.", "The lowest orders that were compared lie within 1 meV per magnetic atom of each other, so in this method the crystal would order only below about 10 K, if at all, unless other pairs of spins couple more strongly.", "The crystal's relaxation began in space group P-3m1 with 14 atoms in the primitive cell, and didn't keep that symmetry.", "The magnetic order is undecided, since the lowest states are too close to rank with confidence. One of them has opposed spins and no net moment, and the values are for another.", "No state is clearly lower than this one, of those found from 25 collinear starts. The list's distances and energies, per magnetic atom, are from rougher runs with fewer k-points, on one structure close to the final one. The gap depends on the order: in r²SCAN and on the same k-points, another tied state, with opposed spins and no net moment, has a gap that is 0.12 eV wider. In the rougher runs, an opposed order at −0.4 meV per magnetic atom has a gap in r²SCAN that is 0.12 eV wider than parallel spins'. With the full k-points, and relaxed, the order that promised the most (at −0.4 in the rougher runs) lies 0.1 meV per magnetic atom below this state. The list leaves out the state without moments, which lies at +212. The atoms that count as magnetic here are 1/4 of the O.", "Parallel spins gain 132 meV per magnetic atom by a distortion that changes the crystal's symmetry, to which an opposed order led."]}}